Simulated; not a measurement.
{"formula": "Ag4Ni3Sb2O10", "space_group": "C2/m", "property": "electric field gradients and quadrupole couplings", "method": {"name": "r²SCAN+U (U = 2.4 eV on Ni)", "program": "our DFT code", "known_error": "In our tests on 74 crystals, none a known magnet or with a U, 83 quadrupole couplings lay typically 10% from the measured ones, but small ones can be far off, and in four salts with nearly degenerate d orbitals Fe's Mössbauer splittings were mostly 1.6 to 3 times too large."}, "notes": ["The gradients are for atoms at rest. Vzz is the tensor's principal value of largest size. A coupling is the size of eQVzz/h, for the isotope's tabulated quadrupole moment Q (Stone, IAEA, INDC(NDS)-0833, 2021). A site's number counts its element's sites in the structure's order.", "Spin–orbit coupling is left out, which can move the gradients at and beside Sb. In our tests it moved some heavy elements' by next to nothing, and Bi's in Bi₂Se₃ by over half.", "The gradients are those of the magnetic state, whose order, uneven filling of the orbitals or slight distortion can give a site a gradient or an asymmetry that the structure's symmetry forbids. Where it makes a site's atoms differ, the largest is given. An NQR line leaves out the hyperfine field of that order, which would split it.", "The remaining notes are on the crystal's structure and ground state.", "In our tests on oxides of divalent Mn or Ni, the gap in r²SCAN with a U was mostly too narrow, by up to 1.8 eV.", "r²SCAN+U can choose the wrong magnetic order, or give one to a crystal that really has none."], "caution": "Some of these results are doubtful; see the notes after them.", "structure": {"cell": {"a": 5.312, "b": 15.271, "c": 6.505, "beta": 105.9}, "sites": [["Ag", "4g", 0, 0.1002, 0], ["Ag", "4g", 0, 0.3019, 0], ["Ni", "2c", 0, 0, 0.5], ["Ni", "4h", 0, 0.1999, 0.5], ["Sb", "4h", 0, 0.3992, 0.5], ["O", "4i", 0.3996, 0, 0.6651], ["O", "8j", 0.1065, 0.3039, 0.334], ["O", "8j", 0.1238, 0.1, 0.3352]], "relaxed_in": "r²SCAN+U (U = 2.4 eV on Ni)", "starting_structure": "a guess, made by putting other elements into another crystal's structure, and relaxing or resizing it with learned potentials"}, "values": {"sites": {"Ag1": {"Vzz_1e21_V_per_m2": -18.5, "asymmetry": 0.08}, "Ag2": {"Vzz_1e21_V_per_m2": -18.4, "asymmetry": 0.05}, "Ni1": {"Vzz_1e21_V_per_m2": 1.77, "asymmetry": 0.07, "isotope": "61Ni", "quadrupole_coupling_size_MHz": 6.92, "highest_NQR_line_MHz": 3.46}, "Ni2": {"Vzz_1e21_V_per_m2": 0.41, "asymmetry": 0.34, "isotope": "61Ni", "quadrupole_coupling_size_MHz": 1.62, "highest_NQR_line_MHz": 0.825}, "Sb": {"Vzz_1e21_V_per_m2": 6.6, "asymmetry": 0.15, "Vzz_axis": "along c", "isotope": "121Sb", "quadrupole_coupling_size_MHz": 86.7, "highest_NQR_line_MHz": 25.9}, "O1": {"Vzz_1e21_V_per_m2": 6.8, "asymmetry": 0.93, "isotope": "17O", "quadrupole_coupling_size_MHz": 4.21, "highest_NQR_line_MHz": 1.13}, "O2": {"Vzz_1e21_V_per_m2": 6.01, "asymmetry": 0.77, "isotope": "17O", "quadrupole_coupling_size_MHz": 3.72, "highest_NQR_line_MHz": 1.02}, "O3": {"Vzz_1e21_V_per_m2": 6.01, "asymmetry": 0.82, "isotope": "17O", "quadrupole_coupling_size_MHz": 3.72, "highest_NQR_line_MHz": 1.01}}}, "ground_state": {"method": "r²SCAN+U", "program": "our DFT code", "energy_above_hull_meV_per_atom": 0, "magnetic_order": "antiferromagnetic"}, "notes_on_the_results": {"notes": ["By Löwdin's projections, Sb's p orbital along the axis of Vzz holds 0.59 electrons, and the two across it 0.60 each on average. These counts move charge from anions to cations, so they compare only between sites with like neighbours, and to about 0.03 electron. In our tests an imbalance of under 0.2 electron followed the gradient poorly.", "The gradient at Ni1 and Ni2 is less sure than the known error says. In our repeats of gradients over 0.3 × 10²¹ V/m² that passed our other checks, our DFT code's and VASP's sizes differed by over a quarter at 17 of 48 sites of Ni and 12 of 44 of Ir, against 4% of all others.", "Where the asymmetry is near 1, Vzz's sign and axis say little."]}, "run_times": {"this_property": ["Our DFT code, r²SCAN+U single point with electric field gradients (38 atoms, 96 k-points, spin-polarised): 97 s on 16 vCPUs (AMD EPYC).", "Our DFT code, r²SCAN+U single point (38 atoms, 96 k-points, spin-polarised): 2.3 min on 16 vCPUs (AMD EPYC).", "Together these used 63 vCPU-minutes."]}}